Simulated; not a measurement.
{"formula": "ZrOSe", "space_group": "P2_13", "property": "relaxed structure and formation energy", "method": {"name": "r²SCAN", "program": "dft", "known_error": "On oxides and halides in our tests, it missed measured formation enthalpies by 0.07 eV per atom and volumes by 1% on average. Its competing phases and elements may have used any of our builds. Put on one zero, their energies agreed within 0.13 meV per atom in nine of ten, but about one magnetic run in fifty ended in another state."}, "notes": ["A learned potential took the relaxation's first steps, and DFT finished it. No distortion of lower symmetry was looked for, except any that an order of spins or orbitals brings, so the crystal may be unstable against one.", "The hull is built from a list of measured and predicted phases of these elements, in the same method. Most of those were relaxed by a learned potential and then loosely by DFT, which in a few left the potential's cell as it was.", "In our tests the cohesive energies of 22 transition metals missed by 0.4 eV per atom on average, and a compound carries its elements' errors in proportion.", "The formation energy is relative to ω-Zr (lower in r²SCAN than its usual form), O₂ molecules and trigonal Se.", "The relaxed crystal is itself among the listed phases, one from the Materials Project.", "The gap in r²SCAN is typically 20 to 30% too narrow, by our tests."], "values": {"formation_energy_eV_per_atom": -2.626, "energy_above_hull_meV_per_atom": 34, "cohesive_energy_eV_per_atom": 6.31, "band_gap_eV": 2.36, "gap_is_direct": false, "least_direct_gap_eV": 2.97, "density_g_per_cm3": 6.19, "volume_Å3_per_atom": 16.64, "magnetic_order": "none", "dimensions_of_bonding": 3, "is_polar": false, "nearest_neighbours_Å": {"Zr–O": 2.12, "Zr–Se": 2.67}, "neighbours": {"Zr": "3 O at 2.12 Å and 4 Se (1 at 2.67 and 3 at 2.85 Å) [3 more Se at 3.70 Å]", "O": "3 Zr at 2.12 Å", "Se": "4 Zr (1 at 2.67 and 3 at 2.85 Å)"}, "shortest_distances_of_other_pairs_Å": {"Zr–Zr": 3.66}, "lowest_mixture_of_other_formulas": [{"formula": "ZrO2", "space_group": "P2_1/c", "share_of_atoms": 0.5, "formation_energy_eV_per_atom": -3.742, "structure_is_from": "the Materials Project"}, {"formula": "ZrSe2", "space_group": "P-3m1", "share_of_atoms": 0.5, "formation_energy_eV_per_atom": -1.577, "structure_is_from": "the Materials Project"}], "energy_above_that_mixture_meV_per_atom": 34}, "structure": {"cell": {"a": 5.845}, "sites": [["Zr", "4a", 0.0779, 0.0779, 0.0779], ["O", "4a", 0.6504, 0.6504, 0.6504], ["Se", "4a", 0.3413, 0.3413, 0.3413]], "relaxed_in": "r²SCAN", "before_relaxation": {"source": "a calculated one from the Materials Project", "space_group": "P2_13", "cell": {"a": 5.887}, "sites": [["Zr", "4a", 0.078, 0.078, 0.078], ["O", "4a", 0.6512, 0.6512, 0.6512], ["Se", "4a", 0.341, 0.341, 0.341]]}}, "notes_on_the_results": {"notes": ["Through its 3 O and 4 Se, Zr shares edges with 6 Zr, and corners with 6 Zr.", "An estimate puts this formula's other structure higher. It rests on a stored DFT result in the DFT code's r²SCAN+rVV10, shifted by a fit to the scale of the DFT code's r²SCAN. Only the shift depends on a structure that a learned potential relaxed. The nearest is in space group P4/nmm, and is estimated to lie about 20 meV per atom higher.", "No moments survive from a start with parallel spins.", "The band gap is indirect, from Γ to a point near k = (0.37, 0.37, 0.37). The least direct gap lies at a point near k = (0.16, 0, 0.05). Here k is in the reciprocal axes of the conventional cell."]}, "run_times": {"relaxation_and_ground_state": ["The learned potential PET-MAD, first guess at the structure, which DFT may not use (12 atoms): 13 s on 4 vCPUs (Intel Xeon).", "r²SCAN single point, 2 runs (12 atoms): 17 s (250 k-points) and 18 s (54 k-points, spin-polarised) on 4 vCPUs (Intel Xeon).", "r²SCAN relaxation (12 atoms, 54 k-points, 4 steps): 13 s on 4 vCPUs (Intel Xeon 6975P-C).", "r²SCAN single point with band energies (12 atoms, 54 k-points, bands at 32 k-points): 6 s on 16 vCPUs (Intel Xeon).", "r²SCAN single point with band energies, 2 runs (12 atoms, 54 k-points): 5 s (bands at 10 k-points) and 6 s (bands at 16 k-points) on 4 vCPUs (AMD EPYC 9R45).", "Together these used 6.4 vCPU-minutes."]}}